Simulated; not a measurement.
{"formula": "Sc(ClO4)2(OH)·H2O", "space_group": "P2_1/c", "property": "electric field gradients and quadrupole couplings", "method": {"name": "r²SCAN+rVV10", "program": "dft", "known_error": "In our tests on 74 crystals, 83 quadrupole couplings of various elements lay typically 10% from the measured ones, and within 25% four times in five, though small ones can be far off."}, "notes": ["The gradients are for atoms at rest. Vzz is the tensor's principal value of largest size. A coupling is the size of eQVzz/h, for the isotope's tabulated quadrupole moment Q (Stone, IAEA, INDC(NDS)-0833, 2021). A site's number counts its element's sites in the structure's order.", "Our tests had no ²H. Where water or a CH₃, NH₃ or NH₄ group turns, a measured coupling is an average, and can be far smaller.", "The remaining notes are on the crystal's structure and ground state.", "The gap in r²SCAN+rVV10 is typically 20 to 30% too narrow, by our tests."], "caution": "The crystal's structure or ground state is in some doubt; see the notes after the results.", "values": {"sites": {"Sc": {"Vzz_1e21_V_per_m2": -1.14, "asymmetry": 0.51, "isotope": "45Sc", "quadrupole_coupling_size_MHz": 6.09, "highest_NQR_line_MHz": 1.27}, "H1": {"Vzz_1e21_V_per_m2": 3.91, "asymmetry": 0.04, "isotope": "2H", "quadrupole_coupling_size_MHz": 0.27, "highest_NQR_line_MHz": 0.206}, "H2": {"Vzz_1e21_V_per_m2": 3.42, "asymmetry": 0.15, "isotope": "2H", "quadrupole_coupling_size_MHz": 0.236, "highest_NQR_line_MHz": 0.186}, "H3": {"Vzz_1e21_V_per_m2": 3.91, "asymmetry": 0.12, "isotope": "2H", "quadrupole_coupling_size_MHz": 0.27, "highest_NQR_line_MHz": 0.211}, "Cl1": {"Vzz_1e21_V_per_m2": 3.41, "asymmetry": 0.4, "Vzz_axis": "towards a neighbouring O", "isotope": "35Cl", "quadrupole_coupling_size_MHz": 6.73, "highest_NQR_line_MHz": 3.45}, "Cl2": {"Vzz_1e21_V_per_m2": -2.82, "asymmetry": 0.65, "Vzz_axis": "at 28° to its shortest bond (to O)", "isotope": "35Cl", "quadrupole_coupling_size_MHz": 5.57, "highest_NQR_line_MHz": 2.97}, "O1": {"Vzz_1e21_V_per_m2": 10.6, "asymmetry": 0.26, "isotope": "17O", "quadrupole_coupling_size_MHz": 6.57, "highest_NQR_line_MHz": 1.95}, "O2": {"Vzz_1e21_V_per_m2": 18.8, "asymmetry": 0.05, "isotope": "17O", "quadrupole_coupling_size_MHz": 11.7, "highest_NQR_line_MHz": 3.49}, "O3": {"Vzz_1e21_V_per_m2": 19.3, "asymmetry": 0.06, "isotope": "17O", "quadrupole_coupling_size_MHz": 11.9, "highest_NQR_line_MHz": 3.58}, "O4": {"Vzz_1e21_V_per_m2": 20.3, "asymmetry": 0.03, "isotope": "17O", "quadrupole_coupling_size_MHz": 12.6, "highest_NQR_line_MHz": 3.76}, "O5": {"Vzz_1e21_V_per_m2": -14.6, "asymmetry": 0.65, "isotope": "17O", "quadrupole_coupling_size_MHz": 9.05, "highest_NQR_line_MHz": 2.54}, "O6": {"Vzz_1e21_V_per_m2": 19.6, "asymmetry": 0.06, "isotope": "17O", "quadrupole_coupling_size_MHz": 12.1, "highest_NQR_line_MHz": 3.63}, "O7": {"Vzz_1e21_V_per_m2": 18.9, "asymmetry": 0.01, "isotope": "17O", "quadrupole_coupling_size_MHz": 11.7, "highest_NQR_line_MHz": 3.52}, "O8": {"Vzz_1e21_V_per_m2": 18.9, "asymmetry": 0.03, "isotope": "17O", "quadrupole_coupling_size_MHz": 11.7, "highest_NQR_line_MHz": 3.51}, "O9": {"Vzz_1e21_V_per_m2": 20.2, "asymmetry": 0.07, "isotope": "17O", "quadrupole_coupling_size_MHz": 12.5, "highest_NQR_line_MHz": 3.76}, "O10": {"Vzz_1e21_V_per_m2": 20.2, "asymmetry": 0.1, "isotope": "17O", "quadrupole_coupling_size_MHz": 12.5, "highest_NQR_line_MHz": 3.75}}}, "structure": {"cell": {"a": 8.76, "b": 7.126, "c": 14.208, "beta": 124.21}, "sites": [["Sc", "4e", 0.217, 0.0291, 0.0837], ["H", "4e", 0.0217, 0.7757, 0.5796], ["H", "4e", 0.2813, 0.5748, 0.4178], ["H", "4e", 0.2979, 0.743, -0.0138], ["Cl", "4e", 0.1285, 0.1284, 0.7175], ["Cl", "4e", 0.5011, 0.0979, 0.6391], ["O", "4e", 0.0126, 0.6513, 0.5487], ["O", "4e", 0.0321, 0.2092, 0.7613], ["O", "4e", 0.0065, 0.0358, 0.6106], ["O", "4e", 0.2237, 0.217, 0.1989], ["O", "4e", 0.2869, 0.6214, 0.4846], ["O", "4e", 0.273, 0.0036, 0.7985], ["O", "4e", 0.3656, 0.5461, 0.1009], ["O", "4e", 0.3634, 0.56, 0.8835], ["O", "4e", 0.4093, 0.224, 0.0835], ["O", "4e", 0.4103, 0.6267, 0.7379]], "relaxed_in": "r²SCAN+rVV10", "starting_structure": "a calculated one from the Materials Project"}, "ground_state": {"method": "r²SCAN+rVV10", "program": "dft", "energy_above_hull_meV_per_atom": 70, "magnetic_order": "none"}, "notes_on_the_results": {"notes": ["By Löwdin's projections, Cl1's p orbital along the axis of Vzz holds 1.02 electrons, and the two across it 0.99 each on average; Cl2's p orbital along the axis of Vzz holds 0.98 electrons, and the two across it 1.01 each on average. These counts move charge from anions to cations, so they compare only between sites with like neighbours, and to about 0.03 electron. In our tests an imbalance of under 0.2 electron followed the gradient poorly.", "The remaining notes are on the crystal's structure and ground state.", "The crystal's relaxation moved far from the starting structure."]}, "run_times": {"this_property": ["r²SCAN+rVV10 single point with electric field gradients (64 atoms, 60 k-points): 32 s on 16 vCPUs (AMD EPYC).", "r²SCAN+rVV10 single point (64 atoms, 60 k-points): 35 s on 16 vCPUs (AMD EPYC).", "Together these used 18 vCPU-minutes."]}}